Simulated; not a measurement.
{"formula": "Sc2WMn3", "space_group": "C2/m", "property": "surface energy and work function", "of": {"face": "(0 0 1)", "termination": "half a plane of Mn, with Sc at 0.54 Å beneath it as cut"}, "method": {"name": "r²SCAN on a slab", "program": "dft", "known_error": "In our r²SCAN tests on four faces of Fe and Ni, work functions were 0.25 to 1.0 eV too low, and Fe's mean surface energy matched measurement; other magnets' are untested."}, "notes": ["The slab was started in the crystal's magnetic order, and no other was tried at the face.", "The surface stress is rough: in our test on one face of a metal, it went from 0.8 to 1.9 N/m with the mesh and the thickness.", "The moments are sizes, for each element's outermost atoms, however deep those lie. Each is within a sphere whose radius is about 0.4 of its atom's shortest bond, so a change in that bond at the face changes the value by that alone.", "The cut leaves half of one plane on each side, and a face that ends in a whole plane can have very different values.", "The cut breaks 29.6 Sc–Mn (3.03 to 3.08 Å), 12.7 Sc–Sc (3.19 to 3.21 Å), 8.5 Mn–Mn (2.59 to 2.67 Å), 8.5 Sc–W (3.10 Å) and 4.2 W–Mn (2.57 Å) bonds per nm², for the two new faces together.", "The slab is bare and stoichiometric. A learned potential (PET-OMat) chose its cut and starting positions, from which r²SCAN relaxed it. A reconstruction may have been missed, and no other thickness was tried.", "The values leave out spin–orbit coupling.", "The remaining notes are on the crystal's structure and ground state.", "r²SCAN can give a metal moments that are too large, or that the real one lacks, and can choose the wrong order.", "r²SCAN's large moments on Mn made several metals' volumes over 5% too large in our tests."], "caution": "The crystal's structure or ground state is in some doubt; see the notes after the results.", "structure": {"cell": {"a": 9.075, "b": 5.211, "c": 5.137, "beta": 124.13}, "sites": [["Sc", "4i", 0.3746, 0, 0.6264], ["W", "2a", 0, 0, 0], ["Mn", "2c", 0, 0, 0.5], ["Mn", "4e", 0.25, 0.25, 0]], "relaxed_in": "r²SCAN", "starting_structure": "a calculated one from the Alexandria database", "slab": {"atoms": 72, "thickness_A": 12.8, "surface_cell": {"a": 9.07, "b": 10.42, "gamma": 90.0}}}, "values": {"surface_energy_J_per_m2": 1.93, "work_function_eV": 3.02, "tensile_surface_stress_averaged_over_directions_N_per_m": 1.2, "outer_atoms_move_out_from_slab_middle_A": {"Mn": 0.02}, "moment_within_spheres_of_topmost_atoms_μB": {"Mn": 3.92, "W": 0.35}, "their_moment_within_spheres_in_the_crystal_μB": {"Mn": 3.0, "W": 0.44}}, "ground_state": {"method": "r²SCAN", "program": "dft", "energy_above_hull_meV_per_atom": 110, "magnetic_order": "antiferromagnetic"}, "notes_on_the_results": {"notes": ["Another cut of this face gives 1.95 J/m², as the mean of its two sides.", "The remaining notes are on the crystal's structure and ground state.", "A non-collinear magnetic order, of which none was calculated, is likely to be lower.", "In its magnetic order, a distortion shifts atoms by up to 0.06 Å, which is averaged out in the structure that is given."]}, "run_times": {"this_property": ["The learned potential PET-OMat, first guess at the structure, which DFT may not use (12 atoms): 11 s on 4 vCPUs (AMD EPYC).", "The learned potential PET-OMat, screening and relaxations of candidate slabs, 3 runs (at most 96 atoms): from 70 s (1 face) to 4.7 min (12 faces) on 16 vCPUs, summing to 7.0 min.", "r²SCAN relaxation in a fixed cell, 6 runs (spin-polarised, cell with vacuum): from 3.0 min (36 atoms, 28 k-points, 7 steps) to 13 min (72 atoms, 16 k-points, 7 steps) on 16 vCPUs (Intel Xeon), summing to 49 min.", "r²SCAN single point, 11 runs (spin-polarised): from 31 s (12 atoms, 1,056 k-points) to 18 min (72 atoms, 36 k-points, cell with vacuum) on 16 vCPUs, summing to 63 min.", "Together these used 32 vCPU-hours.", "These runs were for 6 cuts of its faces together."]}}